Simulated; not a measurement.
{"formula": "Na2SrBe2F8", "space_group": "R-3m", "property": "spin–orbit splittings at the band edges", "method": {"name": "r²SCAN with spin–orbit coupling", "program": "dft", "known_error": "In our tests on 11 semiconductors with no atom heavier than tellurium, r²SCAN's split-off energies were typically 5% under the measured ones (in Carrier and Wei, arXiv:cond-mat/0403409), while its gaps are usually too narrow, and its spin splittings have had only one test against measurement (Sakano et al., arXiv:1205.3005)."}, "notes": ["The bands, and so the gap, were made self-consistent with spin–orbit coupling, with no atom moved.", "The crystal has an inversion, which with time reversal keeps every level twofold, so no band's spins are split.", "The remaining notes are on the crystal's structure and ground state.", "The gap of a halide in r²SCAN is typically 25 to 35% too narrow, by our tests."], "structure": {"cell": {"a": 5.229, "c": 18.744}, "sites": [["Na", "6c", 0, 0, 0.2], ["Sr", "3a", 0, 0, 0], ["Be", "6c", 0, 0, 0.4083], ["F", "6c", 0, 0, 0.3247], ["F", "18h", 0.1609, 0.8391, 0.5652]], "relaxed_in": "r²SCAN", "starting_structure": "a calculated one, made by putting other elements into a structure from the Materials Project or the Crystallography Open Database and relaxing it with the learned potential PET-OMat"}, "values": {"r²SCAN_gap_without_the_coupling_eV": 8.13, "r²SCAN_gap_with_the_coupling_eV": 8.13, "valence_top_at": "Γ", "conduction_bottom_at": "Γ", "valence_spin_splitting_meV": 0, "valence_spin_splitting_coefficient_α_eV_Å": 0, "conduction_spin_splitting_meV": 0, "conduction_spin_splitting_coefficient_α_eV_Å": 0}, "ground_state": {"method": "r²SCAN", "program": "dft", "energy_above_hull_meV_per_atom": 16, "magnetic_order": "none"}, "notes_on_the_results": {"notes": ["Without the coupling, neither edge is a threefold level that lies clear of the other bands, so no split-off energy is given."]}, "run_times": {"this_property": ["r²SCAN+SOC single point with band energies (13 atoms, 108 k-points, with a search for the band edges over many further k-points): 9 s on 16 vCPUs (Intel Xeon)."]}}